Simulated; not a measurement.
{"material": "amorphous Hf₀.₈Ga₀.₂O₁.₉ on GaN", "family": "amorphous insulators on GaN and silicon carbide", "design": {"channel": "GaN", "host": "Hf", "guest": "Ga", "share": 0.2, "nitrogen": 0}, "what": "band alignment of amorphous Hf₀.₈Ga₀.₂O₁.₉ on GaN(0001)", "method": "The line-up is the mean of 10 stacks in r²SCAN, and the insulator's edges are the median of 6 vibrating cells in dielectric-dependent PBE0. All were quenched with the learned potential PET-MAD. The channel's edges are HSE06's, with spin–orbit coupling. The code is our DFT code, but for the channel's lattice and spin–orbit shift and the permittivity, which are VASP's. The interfaces are abrupt, with no interlayer. A stack has a gap if r²SCAN gives it over 0.3 eV at its one k-point. The others are averaged in, and the barriers are unsound if they are the majority. The optical permittivity is from r²SCAN in VASP.", "check_against_measurements": {"summary": "Barriers for holes were compared with 18 photoemission values from three groups, mostly of simple oxides on GaN. A change of insulator within one group's values was 0.63 eV off, against 1.03 eV for predicting no change, but among the metal oxides alone it was hardly better than predicting no change. Barriers for electrons failed the same check (1.6 eV off, no better than no change), and oxynitrides, the interface's own dipole and the other properties are unchecked.", "properties": {"barrier for holes": {"bar": "missed, with an error in a change of 0.63 eV, where 0.5 was allowed and predicting no change gives 1.03", "least_change_taken_as_resolved": "0.65 eV"}}, "failed": {"barrier for electrons": "an error in a change of 1.63 eV, against a bar of 0.50 and 1.60 for predicting no change"}}, "known_limit": "Against 12 measured cases on GaN and SiC, ten of this method's conduction edges were within about 0.8 eV, as often high as low. MgO's was about 3 eV too low, and that of an oxide of Al and Ti 1.5 eV too high. So a change in the barrier for electrons between insulators was no better than predicting none.", "caveats": ["By our own rule, a cell is partly crystallised if its cations' strongest Bragg peak is over half a perfect crystal's. Glassy ones have 0.15 to 0.4 of it, and some lie between.", "The hybrid's gaps of these glasses can miss those of real films by about 2 eV either way. Silica's is 9.9 eV against a measured 8.9 (Afanas'ev and Stesmans, 2000), and MgO's barriers on GaN are 2.3 eV for holes and 0.1 for electrons, against a measured 1.2 and 2.8 (Supardan and colleagues, 2019)."], "against_photoemission": "This very pair wasn't compared. In the check's HfO₂ on GaN, the barrier for holes is 0.31 eV above the median of 2 series of measurements (whose values span 1.3 eV). This design may miss by another amount.", "percent_of_stacks_with_a_gap": 100.0, "channel_gap_ev": 3.154, "values": {"electron_barrier_ev": 1.573, "hole_barrier_ev": 0.992, "insulator_gap_ev": 5.719, "density_g_cm3": 8.43, "optical_permittivity": 4.051}, "standard_errors_of_sampling": {"electron_barrier_ev": 0.124, "hole_barrier_ev": 0.118, "insulator_gap_ev": 0.1, "density_g_cm3": 0.082, "optical_permittivity": 0.036}, "partly_crystallised_but_counted_with_the_rest": {"stacks": "0 of 10", "cells_of_the_glass": "0 of 6"}, "definitions": "The barrier for holes is the channel's valence edge less the insulator's, and that for electrons is the insulator's conduction edge less the channel's. By our own rule, the glass's valence edge passes over one filled level for every 20 anions, which in oxides usually puts it 0.2 to 0.7 eV under the highest, and with nitrogen can put it further. Its conduction edge passes over up to as many empty levels that are spread over fewer than ten atoms.", "run_times": ["r²SCAN and HSE06 on the channel's crystal in our DFT code (4 atoms): 11 s on 16 vCPUs (Intel Xeon).", "melt, quench and vibrations of the glass with PET-MAD, 6 runs (116 atoms): 2,748 to 3,529 s each on 4 vCPUs (AMD EPYC).", "r²SCAN relaxation of the glass in our DFT code, 6 runs (116 atoms): 183 to 1,103 s each on 16 vCPUs (AMD EPYC).", "levels of the glass in our DFT code, once with HSE06 and twice with dielectric-dependent PBE0, 6 runs (116 atoms): 951 to 1,694 s each on 16 vCPUs (AMD EPYC).", "melt and quench of the insulator on the channel with PET-MAD, 10 runs (293 atoms): 785 to 4,242 s each on 16 vCPUs (AMD EPYC, Intel Xeon).", "r²SCAN relaxation of the stack in our DFT code, 10 runs (383 atoms): 478 to 972 s each on 16 vCPUs (AMD EPYC)."]}